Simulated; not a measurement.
{"formula": "CrAm6Si2S14", "space_group": "P3", "property": "band gap", "method": {"name": "HSE06, without phonons or spin–orbit coupling", "program": "our DFT code", "known_error": "We have no test on such magnets, and in our tests on four magnetic dioxides of actinides HSE06 missed the measured gap by 0.3 eV on average."}, "notes": ["The least direct gap is taken within one spin.", "With americium this gap may depend on the code: in our one test, of its diiodide, VASP's was 0.4 eV narrower than our DFT code's.", "HSE06's band edges were sought on its k-mesh, at points where the ground state's bands lie at or near their edges, and where its own levels pointed to a narrower gap. So a place that symmetry doesn't fix is usually taken from those bands, and is only rough.", "HSE06 can open a false gap in a magnetic chalcogenide, pnictide or intermetallic compound of V, Cr, Fe, Co or Ni that is really a metal, or make a real gap far too wide: in one of our tests three times the measured one.", "HSE06 with spin–orbit coupling isn't set up here for magnets.", "Spin–orbit coupling, which is left out, splits a partly filled f shell, and may change this gap markedly.", "Coordinates of k are in the reciprocal axes of the conventional cell.", "The remaining notes are on the crystal's structure and ground state.", "Nearly all the compounds of Am from which the hull is built are copies of like elements' compounds, so a missing competing phase is likelier than usual.", "A partly filled 5f shell has several states in r²SCAN, and a calculation can end in one that is up to 0.1 eV per atom above the lowest, with another gap and another ranking of the magnetic orders. In our tests against measurement, r²SCAN bound trivalent americium too weakly, by about 0.8 eV for each Am atom, and tetravalent by 0.4. So it can make americium divalent where it really isn't.", "The ground state's moments on americium are the spins alone, without the orbital moments that spin–orbit coupling brings. In trivalent americium, the usual kind, the orbital moment cancels the spin, so americium may really have no moment.", "r²SCAN puts the filled 5f levels of americium too high and the empty ones too low, which can close a gap, and then makes its magnetic order unreliable.", "Without a U, r²SCAN can turn an insulating sulfide or selenide with moments into a metal, as r²SCAN did GaV₄S₈ in our tests, though most such metals had no gap in HSE06 either.", "r²SCAN can give a metal moments that are too large, or that the real one lacks, and can choose the wrong order."], "caution": "The crystal's structure or ground state is in some doubt; see the notes after the results.", "values": {"band_gap_eV": 0.12, "gap_type": "indirect, but nearly direct", "valence_top_at": "near k = (0.67, −0.33, 0.48)", "conduction_bottom_at": "near k = (0.33, 0.33, 0.18)", "least_direct_gap_eV": 0.14, "least_direct_gap_at": "H", "band_gap_with_spin_orbit_eV": null}, "structure": {"cell": {"a": 10.047, "c": 5.756}, "sites": [["Cr", "1a", 0, 0, 0.0002], ["Am", "3d", 0.1277, 0.356, 0.7336], ["Am", "3d", 0.3598, 0.2371, 0.2273], ["Si", "1b", "1/3", "2/3", 0.147], ["Si", "1c", "2/3", "1/3", 0.6478], ["S", "1b", "1/3", "2/3", 0.5096], ["S", "1c", "2/3", "1/3", 0.0121], ["S", "3d", 0.0793, 0.2345, 0.2278], ["S", "3d", 0.1099, 0.5836, 1.0037], ["S", "3d", 0.2345, 0.1498, 0.7672], ["S", "3d", 0.5199, 0.1101, 0.5083]], "relaxed_in": "r²SCAN", "starting_structure": "a guess, made by putting other elements into another crystal's structure, with its cell estimated from like compounds, by learned potentials and a fit to DFT's volumes"}, "ground_state": {"method": "r²SCAN", "program": "our DFT code", "energy_above_hull_meV_per_atom": 0, "band_gap_eV": 0.0, "band_gap_with_spin_orbit_eV": 0.0, "magnetic_order": "ferrimagnetic", "kind_of_order_is_decided_in_this_method": false}, "notes_on_the_results": {"notes": ["Both edges belong to the majority spin.", "The remaining notes are on the crystal's structure and ground state.", "The magnetic order is undecided, since the lowest states are too close to rank with confidence.", "The Cr ions lie on a symmetry axis and, by a rough count from the net moment, may have their d level partly filled, and no run started from a Jahn–Teller distortion that alternates from ion to ion. So r²SCAN could have missed a gap that needs such a distortion, or an order of the orbitals or charges.", "Spin–orbit coupling takes the ground state's density of states at the Fermi level from 0.46 to 0.63 per eV per atom. So large a change may come from a sharp peak, and is then unreliable."]}, "run_times": {"this_property": ["Our DFT code, HSE06 single point with band energies, 3 runs (23 atoms, 36 k-points, spin-polarised): from 15 min to 3.1 h (both of those: bands at 8 k-points) on 32 vCPUs (AMD EPYC), summing to 3.7 h.", "Our DFT code, PBEsol+U single point, with its SCF unconverged (23 atoms, 9 k-points, spin-polarised): 59 s on 4 vCPUs (AMD EPYC).", "Our DFT code, PBEsol+U single point, 6 runs (23 atoms, 9 k-points, spin-polarised): 68 s to 2.5 min each on 4 vCPUs (AMD EPYC), summing to 11 min.", "Our DFT code, PBEsol+U search for the lowest filling of the orbitals (23 atoms, 9 k-points, spin-polarised, light settings): 7.2 min on 4 vCPUs (AMD EPYC).", "Together these used 121 vCPU-hours."]}}